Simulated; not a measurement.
{"formula": "CoAu3(NH3)6(CN)6·2H2O", "space_group": "P-1", "property": "electric field gradients and quadrupole couplings", "method": {"name": "r²SCAN+rVV10", "program": "dft", "known_error": "These runs use's own PAW data, which differ from the ground state's."}, "notes": ["The gradients are for atoms at rest. Vzz is the tensor's principal value of largest size. A coupling is the size of eQVzz/h, for the isotope's tabulated quadrupole moment Q (Stone, IAEA, INDC(NDS)-0833, 2021). A site's number counts its element's sites in the structure's order.", "Spin–orbit coupling is left out, which can move the gradients at and beside Au. In our tests it moved some heavy elements' by next to nothing, and Bi's in Bi₂Se₃ by over half.", "Our tests had no ²H, and no ¹⁴N in a molecule. Where water or a CH₃, NH₃ or NH₄ group turns, a measured coupling is an average, and can be far smaller.", "The remaining notes are on the crystal's structure and ground state.", "In a crystal of molecules, the gap in r²SCAN+rVV10 was typically 35 to 45% narrower than by G₀W₀ in our tests.", "With spin–orbit coupling a gap in r²SCAN+rVV10 is usually too narrow, so it needn't be nearer the real one than the gap without.", "r²SCAN puts the magnetic metals Cr, Fe and Co too low in energy beside many of their compounds, so this crystal's energy above the hull may be too high."], "caution": "Some of these results are doubtful; see the notes after them.", "values": {"sites": {"Co": {"Vzz_1e21_V_per_m2": 0.87, "asymmetry": 0.67, "isotope": "59Co", "quadrupole_coupling_size_MHz": 8.82, "highest_NQR_line_MHz": 1.8}, "Au1": {"Vzz_1e21_V_per_m2": -87.5, "asymmetry": 0.28, "Vzz_axis": "towards a neighbouring C", "isotope": "197Au", "quadrupole_coupling_size_MHz": 1157, "highest_NQR_line_MHz": 586}, "Au2": {"Vzz_1e21_V_per_m2": -85.5, "asymmetry": 0.16, "Vzz_axis": "towards a neighbouring C", "isotope": "197Au", "quadrupole_coupling_size_MHz": 1131, "highest_NQR_line_MHz": 568}, "C1": {"Vzz_1e21_V_per_m2": -5.79, "asymmetry": 0.02}, "C2": {"Vzz_1e21_V_per_m2": -6.07, "asymmetry": 0.03}, "C3": {"Vzz_1e21_V_per_m2": -6.05, "asymmetry": 0.02}, "O": {"Vzz_1e21_V_per_m2": -13.9, "asymmetry": 0.84, "isotope": "17O", "quadrupole_coupling_size_MHz": 8.62, "highest_NQR_line_MHz": 2.34}, "N1": {"Vzz_1e21_V_per_m2": -3.2, "asymmetry": 0.26, "isotope": "14N", "quadrupole_coupling_size_MHz": 1.58, "highest_NQR_line_MHz": 1.29}, "N2": {"Vzz_1e21_V_per_m2": -8.28, "asymmetry": 0.03, "isotope": "14N", "quadrupole_coupling_size_MHz": 4.09, "highest_NQR_line_MHz": 3.11}, "N3": {"Vzz_1e21_V_per_m2": -3.39, "asymmetry": 0.28, "isotope": "14N", "quadrupole_coupling_size_MHz": 1.68, "highest_NQR_line_MHz": 1.37}, "N4": {"Vzz_1e21_V_per_m2": -3.06, "asymmetry": 0.19, "isotope": "14N", "quadrupole_coupling_size_MHz": 1.51, "highest_NQR_line_MHz": 1.21}, "N5": {"Vzz_1e21_V_per_m2": -7.69, "asymmetry": 0.01, "isotope": "14N", "quadrupole_coupling_size_MHz": 3.8, "highest_NQR_line_MHz": 2.86}, "N6": {"Vzz_1e21_V_per_m2": -8.07, "asymmetry": 0.03, "isotope": "14N", "quadrupole_coupling_size_MHz": 3.99, "highest_NQR_line_MHz": 3.02}, "H1": {"Vzz_1e21_V_per_m2": 2.95, "asymmetry": 0.06, "isotope": "2H", "quadrupole_coupling_size_MHz": 0.204, "highest_NQR_line_MHz": 0.156}, "H2": {"Vzz_1e21_V_per_m2": 2.84, "asymmetry": 0.06, "isotope": "2H", "quadrupole_coupling_size_MHz": 0.196, "highest_NQR_line_MHz": 0.15}, "H3": {"Vzz_1e21_V_per_m2": 3.02, "asymmetry": 0.04, "isotope": "2H", "quadrupole_coupling_size_MHz": 0.209, "highest_NQR_line_MHz": 0.159}, "H4": {"Vzz_1e21_V_per_m2": 3.29, "asymmetry": 0.04, "isotope": "2H", "quadrupole_coupling_size_MHz": 0.228, "highest_NQR_line_MHz": 0.173}, "H5": {"Vzz_1e21_V_per_m2": 3.28, "asymmetry": 0.04, "isotope": "2H", "quadrupole_coupling_size_MHz": 0.227, "highest_NQR_line_MHz": 0.173}, "H6": {"Vzz_1e21_V_per_m2": 3.06, "asymmetry": 0.05, "isotope": "2H", "quadrupole_coupling_size_MHz": 0.212, "highest_NQR_line_MHz": 0.161}, "H7": {"Vzz_1e21_V_per_m2": 3.23, "asymmetry": 0.11, "isotope": "2H", "quadrupole_coupling_size_MHz": 0.223, "highest_NQR_line_MHz": 0.174}, "H8": {"Vzz_1e21_V_per_m2": 3.34, "asymmetry": 0.03, "isotope": "2H", "quadrupole_coupling_size_MHz": 0.231, "highest_NQR_line_MHz": 0.175}, "H9": {"Vzz_1e21_V_per_m2": 3.2, "asymmetry": 0.04, "isotope": "2H", "quadrupole_coupling_size_MHz": 0.221, "highest_NQR_line_MHz": 0.168}, "H10": {"Vzz_1e21_V_per_m2": 4.12, "asymmetry": 0.1, "isotope": "2H", "quadrupole_coupling_size_MHz": 0.285, "highest_NQR_line_MHz": 0.221}, "H11": {"Vzz_1e21_V_per_m2": 3.05, "asymmetry": 0.03, "isotope": "2H", "quadrupole_coupling_size_MHz": 0.211, "highest_NQR_line_MHz": 0.16}}}, "structure": {"cell": {"a": 6.979, "b": 7.615, "c": 8.922, "alpha": 94.28, "beta": 89.12, "gamma": 104.19}, "sites": [["Co", "1a", 0, 0, 0], ["Au", "1g", 0, 0.5, 0.5], ["Au", "2i", 0.4342, 0.696, 0.4749], ["C", "2i", 0.0651, 0.2811, 0.5692], ["C", "2i", 0.3936, 0.5856, 0.2665], ["C", "2i", 0.4682, 0.8147, 0.6804], ["O", "2i", 0.1507, 0.515, 0.8767], ["N", "2i", 0.0236, 0.1568, 0.1874], ["N", "2i", 0.1044, 0.1561, 0.6163], ["N", "2i", 0.1407, 0.8429, 0.0924], ["N", "2i", 0.2515, 0.1442, 0.9281], ["N", "2i", 0.3594, 0.5203, 0.1448], ["N", "2i", 0.4806, 0.8796, 0.8034], ["H", "2i", 0.0402, 0.9168, 0.7254], ["H", "2i", 0.0501, 0.7191, 0.113], ["H", "2i", 0.0396, 0.7363, 0.8205], ["H", "2i", 0.1674, 0.2123, 0.2169], ["H", "2i", 0.2509, 0.8182, 0.0241], ["H", "2i", 0.2312, 0.1876, 0.8252], ["H", "2i", 0.2308, 0.5204, -0.0328], ["H", "2i", 0.2066, 0.8993, 0.1913], ["H", "2i", 0.3148, 0.2556, -0.0029], ["H", "2i", 0.2441, 0.5211, 0.7952], ["H", "2i", 0.3535, 0.0687, 0.9116]], "relaxed_in": "r²SCAN+rVV10", "starting_structure": "a calculated one from the Materials Cloud three-dimensional crystals database, as copied in the data set Massive Atomic Diversity"}, "ground_state": {"method": "r²SCAN+rVV10", "program": "dft", "energy_above_hull_meV_per_atom": 107, "magnetic_order": "none"}, "notes_on_the_results": {"notes": ["By Löwdin's projections in the DFT code, Au1's d orbitals hold 9.50 electrons, and dxy + dx²−y² − (dxz + dyz)/2 − dz² is +0.38, with z along the axis of Vzz; Au2's d orbitals hold 9.50 electrons, and dxy + dx²−y² − (dxz + dyz)/2 − dz² is +0.38, with z along the axis of Vzz. These counts move charge from anions to cations, so they compare only between sites with like neighbours, and to about 0.03 electron. A positive imbalance makes Vzz more positive, but uneven p orbitals, which aren't counted, often outweigh it.", "The gradient at Au1 and Au2 is less sure than the known error says. Those of linear gold(I) were 11 to 38% too small, and those of square-planar gold(III) up to 1.9 mm/s off, most of all where the measured one is near zero.", "Where the asymmetry is near 1, Vzz's sign and axis say little.", "The remaining notes are on the crystal's structure and ground state.", "The crystal's relaxation moved far from the starting structure."]}, "run_times": {"this_property": ["r²SCAN+rVV10 single point with electric field gradients (46 atoms, 90 k-points): 1.9 min on 4 vCPUs (Intel Xeon).", "r²SCAN+rVV10 single point (46 atoms, 90 k-points): 35 s on 16 vCPUs (AMD EPYC).", "Together these used 17 vCPU-minutes."]}}